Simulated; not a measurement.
{"formula": "HgZr2Br4", "space_group": "C2/m", "property": "spin–orbit splittings at the band edges", "method": {"name": "r²SCAN with spin–orbit coupling", "program": "dft", "known_error": "In our tests on 11 semiconductors with no atom heavier than tellurium, r²SCAN's split-off energies were typically 5% under the measured ones (in Carrier and Wei, arXiv:cond-mat/0403409), while its gaps are usually too narrow, and its spin splittings have had only one test against measurement (Sakano et al., arXiv:1205.3005)."}, "notes": ["The bands, and so the gap, were made self-consistent with spin–orbit coupling, with no atom moved.", "The crystal has an inversion, which with time reversal keeps every level twofold, so no band's spins are split.", "Coordinates of k are in the reciprocal axes of the conventional cell."], "caution": "The crystal's structure or ground state is in some doubt; see the notes after the results.", "structure": {"cell": {"a": 18.86, "b": 3.464, "c": 6.436, "beta": 90.46}, "sites": [["Hg", "2a", 0, 0, 0], ["Zr", "4i", 0.253, 0, 0.3052], ["Br", "4i", 0.1407, 0, 0.5741], ["Br", "4i", 0.3319, 0, 0.9259]], "relaxed_in": "r²SCAN+rVV10", "starting_structure": "a calculated one from the Alexandria database"}, "values": {"r²SCAN_gap_without_the_coupling_eV": 0.6, "r²SCAN_gap_with_the_coupling_eV": 0.59, "valence_top_at": "near k = (0.04, 0.18, −0.01)", "conduction_bottom_at": "near k = (1, 0.17, −0.5)", "valence_spin_splitting_meV": 0, "valence_spin_splitting_coefficient_α_eV_Å": 0, "conduction_spin_splitting_meV": 0, "conduction_spin_splitting_coefficient_α_eV_Å": 0}, "ground_state": {"method": "r²SCAN+rVV10", "program": "dft", "energy_above_hull_meV_per_atom": 81, "magnetic_order": "none"}, "notes_on_the_results": {"notes": ["Without the coupling, neither edge is a threefold level that lies clear of the other bands, so no split-off energy is given.", "The remaining notes are on the crystal's structure and ground state.", "The crystal's relaxation moved far from the starting structure.", "At its size, the gap in r²SCAN+rVV10 is typically 20 to 40% too narrow, by our tests, and can be under half the real one."]}, "run_times": {"this_property": ["r²SCAN single point, 2 runs (7 atoms): 5 s (60 k-points) and 9 s (225 k-points) on 4 vCPUs (AMD EPYC).", "r²SCAN single point with band energies (7 atoms, 135 k-points, bands at 227 k-points): 7 s on 16 vCPUs (Intel Xeon).", "r²SCAN single point with band energies, 2 runs (7 atoms, 135 k-points): 8 s (bands at 45 k-points) and 9 s (bands at 38 k-points) on 4 vCPUs (AMD EPYC).", "r²SCAN+SOC single point with band energies (7 atoms, 80 k-points, with a search for the band edges over many further k-points): 7 s on 16 vCPUs (AMD EPYC).", "Together these used 5.8 vCPU-minutes."]}}